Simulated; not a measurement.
{"formula": "Na2FeRhO4", "space_group": "P2/m", "property": "magnetic ordering temperature, exchange couplings and magnons", "method": {"name": "r²SCAN+U (U = 2.5 eV on Fe) fit to collinear orders' energies, with a classical Monte Carlo", "program": "The DFT code and UppASD 6.0.2", "known_error": "On oxides and fluorides with a U it was mostly too low, and came within a quarter of the measured ordering temperature for 7 of 9 in our first test but only 1 of 11 in a second, where it gave 0.1 to 2 times the measured one, and it was far too high for a ferromagnetic iodide."}, "notes": ["The couplings are from the energies of collinear orders, with the relaxed crystal held. 26 runs were made, in cells of up to 32 atoms. The k-meshes have 24 to 60 points.", "The magnons are from linear spin-wave theory without anisotropy.", "The Curie–Weiss temperature is much rougher than an ordering temperature, and can have the wrong sign where couplings compete.", "A coupling's neighbours are the number of such pairs that an atom of its first site has, on average.", "With the same couplings, quantum spins S would have mean-field and Curie–Weiss temperatures (S + 1)/S times as large as these classical ones.", "With a U the couplings and magnons may still be too strong. Classical spins order too low, which can hide that in the temperature.", "The remaining notes are on the crystal's structure and ground state.", "In our tests on oxides, the gap in r²SCAN with a U missed measured ones by 0.5 eV on average, and was about as often too wide as too narrow.", "r²SCAN+U can choose the wrong magnetic order, or give one to a crystal that really has none."], "values": {"neel_temperature_K": 15, "mean_field_temperature_K": 49, "curie_weiss_temperature_K": 40, "model_keeps_the_order": true, "magnon_bandwidth_meV": 13, "fastest_magnon_speed_km_per_s": 0.39, "slowest_magnon_speed_km_per_s": 0.23, "mean_spins_with_what_they_induce_μB": {"Fe": 5.0}, "chief_couplings": [{"pair": "Fe–Fe", "distance_Å": 3.07, "neighbours": 2, "spins": "parallel", "J_meV": 7.06}, {"pair": "Fe–Fe", "distance_Å": 5.26, "neighbours": 2, "spins": "parallel", "J_meV": 0.64}, {"pair": "Fe–Fe", "distance_Å": 6.09, "neighbours": 4, "spins": "parallel", "J_meV": -0.29}, {"pair": "Fe–Fe", "distance_Å": 6.14, "neighbours": 2, "spins": "parallel", "J_meV": -1.37}, {"pair": "Fe–Fe", "distance_Å": 6.33, "neighbours": 2, "spins": "opposed", "J_meV": -0.18}, {"pair": "Fe–Fe", "distance_Å": 6.36, "neighbours": 4, "spins": "opposed", "J_meV": -0.15}, {"pair": "Fe–Fe", "distance_Å": 7.03, "neighbours": 4, "spins": "opposed", "J_meV": -0.06}]}, "structure": {"cell": {"a": 5.263, "b": 3.068, "c": 5.566, "beta": 108.58}, "sites": [["Na", "1a", 0, 0, 0], ["Na", "1e", 0.5, 0.5, 0], ["Fe", "1f", 0, 0.5, 0.5], ["Rh", "1g", 0.5, 0, 0.5], ["O", "2m", 0.2312, 0, 0.7057], ["O", "2n", 0.2634, 0.5, 0.2973]], "relaxed_in": "r²SCAN+U (U = 2.5 eV on Fe)", "starting_structure": "a calculated one from the Alexandria database"}, "ground_state": {"method": "r²SCAN+U", "program": "dft", "energy_above_hull_meV_per_atom": 0, "magnetic_order": "antiferromagnetic"}, "notes_on_the_results": {"notes": ["They are fitted to E = −Σ J e·e over pairs of unit vectors, so a positive J favours parallel spins. There are 8 couplings, out to 7.0 Å, which take in those of longer bonds. Of the couplings, 1 is too small to tell from none, and taken as none. The fit misses the energies by 0.04 meV per spin, where those energies span 16 meV per spin.", "All of one atom's couplings add up to: Fe +12.7 meV. In such a sum each counts as positive where it favours this order. In the model, parallel spins lie 1.2 meV per spin above this order, with the structure held.", "In the model this order is stable against every small turn, so no spiral, canting or other order lies lower."]}, "run_times": {"this_property": ["r²SCAN+U single point, 14 runs (16 atoms, spin-polarised): from 13 s (48 k-points) to 25 s (60 k-points) on 4 vCPUs (Intel Xeon), summing to 4.0 min.", "r²SCAN+U single point, 12 runs (32 atoms, spin-polarised): from 7 s (32 k-points) to 20 s (36 k-points) on 16 vCPUs (Intel Xeon), summing to 2.6 min.", "UppASD, classical Heisenberg Monte Carlo temperature scan with the model's ground state and spin waves (2 spins and 20 couplings per cell, supercells of some thousands of spins): 17 s on 16 vCPUs (Intel Xeon).", "Together these used 62 vCPU-minutes."]}}